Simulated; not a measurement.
{"formula": "Hg3NpSe2Cl6", "space_group": "C2/m", "property": "magnetic ground state among collinear orders", "method": {"name": "r²SCAN+rVV10", "program": "dft", "known_error": "On compounds of Ce, Yb and the actinides in our tests, it told rightly whether a magnet has a net moment or is an antiferromagnet in 29 of 41, and gave moments to 30 of 43 that have no magnetic order."}, "notes": ["The moments are spins alone, and a site's is that within a sphere whose radius is about 0.4 of its atom's shortest bond.", "The values with spin–orbit coupling rest on a further run, with no atom moved and the spins started along c. All the others leave it out. A small change in an actinide's spin doesn't show that the coupling matters little.", "A partly filled 5f shell has several states in r²SCAN, and a calculation can end in one that is up to 0.1 eV per atom above the lowest, with another gap and another ranking of the magnetic orders.", "The moments on neptunium are the spins alone, without the orbital moment, which opposes the spin and is usually as large or larger. The real moments on neptunium, and their order, may be quite different, or they may vanish.", "r²SCAN puts the filled 5f levels of neptunium too high and the empty ones too low, so the real gap may be much wider than r²SCAN's, as it was by 1.5 to 2 eV in our tests of three dioxides."], "caution": "Some of these results are doubtful; see the notes after them.", "structure": {"cell": {"a": 15.424, "b": 7.552, "c": 6.471, "beta": 115.31}, "sites": [["Hg", "2a", 0, 0, 0], ["Hg", "4e", 0.25, 0.25, 0], ["Np", "2d", 0, 0.5, 0.5], ["Se", "4i", 0.1811, 0, 0.1458], ["Cl", "4i", 0.4056, 0, 0.0512], ["Cl", "8j", 0.1105, 0.2495, 0.4762]], "relaxed_in": "r²SCAN+rVV10", "starting_structure": "a calculated one from the Alexandria database"}, "values": {"magnetic_order": "ferromagnetic", "kind_of_order_is_decided_in_this_method": false, "net_moment_μB_per_formula_unit": 3.0, "magnetisation_T": 0.1, "site_moments_μB": {"Np": 2.86}, "with_spin_orbit": {"sizes_of_spin_moments_μB": {"Np": 2.71}, "net_spin_moment_μB_per_formula_unit": 2.87}, "without_it_on_the_same_k_points": {"sizes_of_spin_moments_μB": {"Np": 2.86}, "net_spin_moment_μB_per_formula_unit": 3.0}, "list_of_orders": [{"order": "spins opposed in none of the Np–Np pairs at 6.47 Å, none at 7.55 Å and all at 8.54 Å", "energy_meV_per_magnetic_atom": -0.9}, {"order": "spins opposed in all of the Np–Np pairs at 6.47 Å, all at 7.55 Å and half at 8.54 Å", "energy_meV_per_magnetic_atom": -0.8}, {"order": "spins opposed in all of the Np–Np pairs at 6.47 Å, none at 7.55 Å and all at 8.54 Å", "energy_meV_per_magnetic_atom": -0.4}, {"order": "spins opposed in none of the Np–Np pairs at 6.47 Å, all at 7.55 Å and half at 8.54 Å", "energy_meV_per_magnetic_atom": 0.0}, {"order": "parallel spins", "energy_meV_per_magnetic_atom": 0}]}, "ground_state": {"method": "r²SCAN+rVV10", "program": "dft", "energy_above_hull_meV_per_atom": 37}, "notes_on_the_results": {"notes": ["By their coarse meshes of k-points, the list's energies can be several meV off.", "The lowest orders that were compared lie within 1 meV per magnetic atom of each other, so in this method the crystal would order only below about 10 K, if at all, unless other pairs of spins couple more strongly.", "The magnetic order is undecided, since the lowest states are too close to rank with confidence. One of them has opposed spins and no net moment, and the values are for another.", "This is the lowest state found from 11 collinear starts. The list's distances and energies, per Np, are from rougher runs with fewer k-points, on the structure relaxed from parallel spins. With the full k-points, and relaxed only where that promised a gain, the best other state lies within 0.1 meV per Np of it. The gap depends on the order: in r²SCAN+rVV10 and on the same k-points, another state, with opposed spins and no net moment, has a gap that is 0.07 eV wider. The list leaves out further states, from 0.0 up."]}}